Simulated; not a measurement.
{"formula": "Ca3Ni4Zn2", "space_group": "C2/m", "property": "optical response and colour of a metal", "method": {"name": "r²SCAN", "program": "dft", "known_error": "In our tests on 21 metals, its reflectance near 633 nm missed the measured one by 4 percentage points in the median, but by 19 to 28 in copper, TiN and AuAl₂, and in an earlier test by 38 in VN."}, "notes": ["The spectrum is that of independent particles, without local fields or spin–orbit coupling. The free electrons' damping isn't calculated, but taken as 0.1 eV. The transitions between bands are smeared by 0.1 eV, and their lifetimes, which would smooth peaks and dips, are left out.", "A reflectance is a flat surface's at normal incidence, and the colour is that of its mirror reflection in daylight. They and ε are means over polarisations. The film is free-standing and has that mean ε, and the sunlight is AM1.5G. The sphere is far smaller than the wavelength, and a value for a range is a mean over photon energy.", "The lowest plasmon is taken as the first energy at which ε₁ rises through zero with an ε₂ under 2, or under 5 if that zero is sharp. The strongest peak of energy loss can lie far higher."], "structure": {"cell": {"a": 10.156, "b": 4.116, "c": 8.049, "beta": 102.2}, "sites": [["Ca", "2a", 0, 0, 0], ["Ca", "4i", 0.3756, 0, 0.6227], ["Ni", "4i", 0.0857, 0, 0.6343], ["Ni", "4i", 0.2498, 0, 0.9175], ["Zn", "4i", 0.3226, 0, 0.2248]], "relaxed_in": "r²SCAN", "starting_structure": "a calculated one from the Alexandria database"}, "values": {"unscreened_plasma_energy_of_free_electrons_eV": 4.02, "least_unscreened_plasma_energy_over_polarisations_eV": 3.16, "polarisation_of_plasmon_and_onset": "in the direction in which the crystal conducts best", "lowest_plasmon_eV": 7.74, "interband_onset_eV": null, "reflectance_percent": {"450 nm": 53, "550 nm": 55, "633 nm": 57, "650 nm": 57}, "permittivity_at_633_nm": {"ε1": -5.2, "ε2": 14}, "interband_ε2": {"0.5 eV": 58, "0.75 eV": 29, "1 eV": 24, "1.25 eV": 22, "1.5 eV": 19, "2 eV": 14, "3 eV": 8.8, "5 eV": 3.1}, "plasmonic_quality_−ε1/ε2_at_633_nm": 0.36, "colour_CIELAB": {"L*": 79, "a*": 0, "b*": 1, "C*": 2}, "sunlight_absorbed_by_an_opaque_piece_percent": 40, "daylight_through_a_10_nm_film_percent": 32, "width_of_hyperbolic_range_eV": 0.0, "absorption_of_a_small_sphere_in_water_um2_per_um3": {"400 to 700 nm": 20, "700 to 1350 nm": 6.2}, "mean_interband_ε2_from_800_to_2500_nm": 27}, "ground_state": {"method": "r²SCAN", "program": "dft", "energy_above_hull_meV_per_atom": 0, "magnetic_order": "none"}, "notes_on_the_results": {"notes": ["The free electrons' plasma energy is 4.02 eV (5.1 along b, 3.5 at 36° from c and 3.2 at 24° from a). The plasmon is given for light polarised in the direction in which the crystal conducts best. With the transitions between bands, the lowest plasmon lies at 7.74 eV, where that polarisation's ε₁ rises through zero and ε₂, with the free electrons' part, is 2.0.", "For light polarised in the direction in which the crystal conducts best, the ε₂ of the transitions between bands is already over 1 at 0.3 eV, the lowest energy that is looked at, so no onset is given. A clear window, in which it stays under 1 just above the plasmon, is looked for only where the plasmon lies under 5 eV.", "At 633 nm, by axis, ε is −10 + 19i at 36° from c, −9.0 + 13i along b and 3.7 + 12i at 24° from a. Depending on the polarisation, the reflectance runs from 40 to 65%, a contrast of 25 points.", "Between 0.5 and 5 eV, a small sphere of it in water absorbs with its most prominent peak at 4.89 eV, where its cross-section for each volume is 155 μm² per μm³ and ε is −2.5 + 2.1i for the polarisation that absorbs most. The sphere's plasmon needs ε₁ near −3.5 and a small ε₂.", "From 1.03 eV to 3.40 eV, ε₁ is negative for one polarisation and positive for another, and that is the widest of several such stretches. But to count as hyperbolic it has to be larger in size than ε₂ in both, and no such range is 0.05 eV wide. Within that stretch it comes nearest at 1.40 eV, where ε is −17 + 19i along b and 5.5 + 11i at 20° from a."]}, "run_times": {"this_property": ["r²SCAN single point with independent-particle optics (9 atoms, 432 k-points, 149 bands, k·p interpolation between the k-points): 68 s on 16 vCPUs (AMD EPYC)."]}}